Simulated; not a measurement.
{"material": "amorphous HfSiO₄", "defect": "As in place of O", "method": "These results are calculated by density functional theory, in the hybrid HSE06 unless a key names another functional. The film is modelled by 6 periodic cells, with no surface, which were chosen from 8 for a low energy, a wide gap and few dangling bonds. First the learned potential PET-MAD-S 1.6 quenched them from the melt at about 70 K/ps, with springs to keep hot anions from pairing. r²SCAN then aged each by keeping whichever of over 100 local disturbances lowered it, and r²SCAN+rVV10 relaxed it to zero stress. Plain r²SCAN then relaxed its atoms once more. Each site is a random O atom of a cell. The film only relaxes about the defect, and isn't melted or annealed with it, so an impurity that was there during growth may be bonded otherwise. Our plane-wave PAW DFT code relaxed each charge at fixed volume and spin, first in r²SCAN (500 eV) from distorted starts and from the neighbouring charges' structures, and then in HSE06 (450 eV) from the best of those, at Γ. Spin–orbit coupling and zero-point motion are left out. Charged cells have Kumagai and Oba's correction, and vertical levels that of Gake et al., both in our own code, with the film's dielectric constants from perturbation theory in r²SCAN, at Γ in one to three of its cells.", "known_error": "In our tests, mostly on vacancies, H and main-group guests in oxides and nitrides, a site's thermodynamic level in HSE06 moved by 0.05 eV in VASP at the same structures (root mean square), by 0.2 in a cell four times as large, and by 0.2 with 60% more starts, which moved a mean of six sites by 0.1. Most hardly moved, and a few by 1 eV or more. Those starts moved HSE06's vertical levels by 0.4 eV, and formation energies in both HSE06 and r²SCAN by 0.2, apart from two sites in Si₃N₄. Where we compared them, HSE06's gaps of such cells lay from about 1.5 eV under measured ones (SiO₂ and AlN) to about 1 over (Nb₂O₅), so whether a level near an edge is in a real film's gap isn't settled.", "check_against_measurements": "In HSE06, eleven vertical levels in amorphous oxides were 0.9 eV from measured absorption, photoemission and detrapping energies (root mean square), which misses our bar of 0.6, though an absorption also has the attraction that these leave out. The error in a change was 1.2 eV, against 2.1 for predicting none. HSE06's thermodynamic levels in two silicate glasses failed against redox potentials in melts: under 80% of pairs were in order, and changes were worse than predicting none. A melt compensates each charge and these cells don't, and the errors follow the defect's charge, by about 1 eV for each unit.", "definitions": "A level is the Fermi level at which two relaxed charges are equal in energy, whatever barrier lies between them. A vertical level keeps the atoms of its first charge, and has no attraction between electron and hole. Each method's edges are its own highest filled and lowest empty levels of the same cell with nothing added. They can be tail states, and they and the film's own traps can lie on the miscoordinated atoms that a fast quench leaves. U is the level at which a charge gains an electron less that at which it loses one. It is given only at sites where every carrier is on or beside the defect, so its mean needn't be the difference of the mean levels. A carrier counts as spread if under about half of it lies in a sphere of 15 atoms' volume. So small a cell can't hold a shallow, hydrogen-like state. A state with no unpaired electron is spin-restricted. Each method has its own state of each charge, which is the lowest that it found, except that one with a spread carrier has to be 0.7 eV lower to count, and one with a carrier trapped elsewhere 0.5 eV. Charges that weren't tried can be lower, as the film itself can trap further carriers. A bond is any contact within 0.45 Å of the covalent radii's sum that no third atom bridges at over 80°. Formation energies have the Fermi level at the method's own valence edge, and exchange atoms with black As and O₂ molecules. They leave out what the glass itself gained, where undoing the defect shows a gain. An atom's spin or share is that in its Voronoi cell.", "charges_tried": ["+1", "0", "−1"], "site": "4 of 6", "place_angstrom": [6.45, 5.68, 0.0], "bonds_of_the_O_that_was_there_in_r2scan": "Si at 1.58, Hf at 1.98 Å", "the_host_cells_atoms_by_number_of_bonds_in_r2scan": {"Hf": {"5": 4, "6": 9, "7": 5}, "O": {"2": 37, "3": 33, "4": 2}, "Si": {"4": 18}}, "structure_before_relaxing_made_from_the_r2scan_host": {"lattice_angstrom": [[11.671, 0.136, -0.065], [0.136, 11.793, 0.113], [-0.066, 0.114, 11.023]], "positions_angstrom": {"Hf1": [11.41, 11.2, 8.56], "Hf2": [4.65, 9.94, 5.41], "Hf3": [6.62, 8.73, 2.95], "Hf4": [5.67, 0.86, 3.98], "Hf5": [9.27, 8.8, 1.05], "Hf6": [10.23, 3.2, 1.16], "Hf7": [3.83, 8.27, 1.97], "Hf8": [5.29, 6.45, 5.55], "Hf9": [5.61, 5.52, 9.22], "Hf10": [6.31, 8.98, 8.08], "Hf11": [10.28, 2.3, 8.36], "Hf12": [6.39, 11.01, 0.47], "Hf13": [8.24, 10.66, 5.15], "Hf14": [5.71, 2.35, 0.66], "Hf15": [7.97, 11.83, 8.65], "Hf16": [9.15, 7.39, 5.7], "Hf17": [7.79, 4.68, 6.71], "Hf18": [9.25, 2.15, 4.93], "O19": [7.54, 10.64, 6.95], "O20": [0.67, 1.09, 8.43], "O21": [11.48, 3.58, 7.49], "O22": [1.17, 6.86, 9.68], "O23": [1.81, 2.32, 6.34], "O24": [0.93, 4.69, 5.54], "O25": [10.71, 7.82, 8.32], "O26": [3.38, 10.98, 4.02], "O27": [9.76, 3.53, 10.1], "O28": [8.96, 8.13, 10.3], "O29": [9.8, 1.26, 1.34], "O30": [9.29, 5.88, 3.7], "O31": [0.27, 10.84, 6.74], "O32": [4.72, 10.29, 7.57], "O33": [9.98, 5.2, 1.3], "O34": [6.14, 0.87, 2.03], "O35": [3.28, 0.73, 7.89], "O36": [2.2, 9.01, 2.75], "O37": [5.1, 0.8, 10.74], "O38": [0.75, 9.47, 9.25], "O39": [7.55, 3.04, 0.27], "O40": [1.28, 7.79, 7.23], "O41": [2.63, 3.85, 2.88], "O42": [7.49, 4.55, 8.91], "O43": [5.82, 8.44, 6.19], "O44": [0.48, 3.04, 1.47], "O45": [7.77, 3.82, 4.8], "O46": [8.24, 8.19, 7.69], "O47": [6.71, 10.28, 9.63], "O48": [8.19, 11.91, 10.83], "O49": [2.85, 3.02, 0.34], "O50": [10.01, 11.86, 4.85], "O51": [3.21, 7.4, 0.32], "O52": [4.95, 3.49, 9.88], "O53": [6.02, 0.78, 8.04], "O54": [11.15, 2.63, 5.03], "O55": [9.58, 10.19, 8.83], "O56": [1.72, 5.28, 0.78], "O57": [2.62, 9.2, 5.48], "O58": [9.0, 2.96, 6.75], "O59": [11.02, 7.04, 5.2], "O60": [4.76, 8.36, 3.94], "O61": [8.16, 2.05, 8.95], "O62": [5.77, 5.23, 7.15], "O63": [3.35, 5.34, 9.81], "O64": [4.64, 2.51, 4.15], "O65": [10.49, 0.72, 9.95], "O66": [5.55, 7.44, 8.97], "O67": [5.17, 9.63, 1.46], "O68": [9.67, 0.57, 7.51], "O69": [5.45, 6.95, 2.13], "O70": [7.2, 4.95, 2.42], "O71": [1.85, 6.92, 4.72], "O72": [10.32, 10.45, 0.78], "O73": [4.59, 5.15, 4.21], "O74": [0.56, 10.4, 4.23], "O75": [7.75, 9.99, 1.79], "O76": [9.26, 3.27, 3.03], "O77": [0.17, 5.55, 3.18], "O78": [9.28, 5.81, 6.89], "O79": [6.27, 10.54, 4.17], "O80": [7.31, 6.32, 5.37], "O81": [7.77, 7.42, 1.72], "O82": [2.49, 3.04, 8.75], "O83": [10.49, 7.73, 2.14], "O84": [10.0, 9.55, 5.61], "O85": [8.04, 8.71, 4.37], "O86": [7.51, 0.94, 4.7], "O87": [4.97, 3.69, 1.9], "O88": [4.8, 0.22, 5.76], "O89": [3.67, 6.99, 6.59], "Si90": [9.37, 8.56, 8.81], "Si91": [6.72, 6.18, 1.47], "Si92": [3.33, 3.66, 9.94], "Si93": [0.61, 7.98, 8.66], "Si94": [10.43, 6.18, 2.49], "Si95": [9.82, 11.92, 0.34], "Si96": [11.12, 10.73, 5.34], "Si97": [4.7, 0.16, 7.4], "Si98": [4.22, 3.85, 3.33], "Si99": [2.11, 9.98, 4.02], "Si100": [0.49, 3.26, 6.1], "Si101": [2.05, 1.76, 7.84], "Si102": [0.53, 5.99, 4.7], "Si103": [2.3, 6.34, 10.68], "Si104": [8.12, 3.38, 9.85], "Si105": [1.89, 3.8, 1.45], "Si106": [8.33, 4.56, 3.47], "Si107": [2.34, 7.66, 6.06], "As108": [6.45, 5.68, 0.0]}}, "gap_in_hse06_ev": 5.93, "gap_in_r2scan_ev": 4.77, "levels": [{"charges": "+1/0", "above_valence_edge_in_hse06_ev": 3.0, "below_conduction_edge_in_hse06_ev": 2.94, "above_valence_edge_in_r2scan_ev": 2.09}, {"charges": "0/−1", "above_valence_edge_in_hse06_ev": 3.54, "below_conduction_edge_in_hse06_ev": 2.39, "above_valence_edge_in_r2scan_ev": 2.72}], "vertical_levels": [{"from_charge": "+1", "to_charge": "0", "above_valence_edge_in_hse06_ev": 5.19, "below_conduction_edge_in_hse06_ev": 0.74}, {"from_charge": "0", "to_charge": "+1", "above_valence_edge_in_hse06_ev": 1.48, "below_conduction_edge_in_hse06_ev": 4.46}, {"from_charge": "0", "to_charge": "−1", "above_valence_edge_in_hse06_ev": 4.81, "below_conduction_edge_in_hse06_ev": 1.12}, {"from_charge": "−1", "to_charge": "0", "above_valence_edge_in_hse06_ev": 2.32, "below_conduction_edge_in_hse06_ev": 3.62}], "u_by_charge_in_hse06_ev": {"0": 0.54}, "states_in_hse06": [{"charge": "+1", "unpaired_electrons": 0, "carriers": "on or beside the defect", "lowest_of_the_charges_tried_at_fermi_levels": "below 3.00 eV", "formation_energy_in_r2scan_ev": 5.26, "correction_included_in_hse06_ev": 0.33, "bonds_of_the_added_As": "O at 1.97, Si at 2.31, Hf at 2.55 Å", "new_bonds_between_anions": ["O66–As108 at 1.96 Å"], "other_minima": [{"uncorrected_energy_over_this_in_hse06_ev": 0.54, "unpaired_electrons": 2}], "unpaired_electrons_tried_in_either_method": [0, 2], "starts": {"HSE06": 2, "r²SCAN": 13}, "largest_force_ev_per_angstrom": 0.038, "relaxed_positions_of_atoms_that_moved_over_0.15_angstrom": {"Hf5": [9.42, 8.97, 1.21], "Hf6": [10.2, 3.35, 1.0], "Hf8": [5.25, 6.54, 5.34], "Hf9": [5.34, 5.24, 8.84], "Hf17": [7.71, 4.6, 6.54], "Hf18": [9.28, 2.15, 4.77], "O22": [1.09, 6.88, 9.81], "O27": [9.58, 3.62, 9.95], "O28": [9.27, 8.31, 10.47], "O29": [9.71, 1.44, 1.22], "O33": [10.03, 5.35, 1.24], "O39": [7.35, 3.06, 0.09], "O40": [1.36, 7.74, 7.35], "O42": [7.16, 4.13, 8.57], "O45": [7.75, 3.81, 4.61], "O46": [8.23, 8.19, 7.84], "O52": [4.78, 3.45, 9.81], "O58": [8.96, 2.91, 6.59], "O61": [8.22, 1.91, 8.9], "O62": [5.68, 5.2, 6.91], "O66": [5.63, 7.29, 9.17], "O70": [7.27, 5.02, 2.2], "O72": [10.41, 10.64, 0.91], "O73": [4.5, 5.21, 4.08], "O76": [9.3, 3.34, 2.89], "O78": [9.11, 5.79, 6.92], "O81": [7.9, 7.56, 1.9], "O83": [10.59, 7.82, 2.27], "Si91": [6.86, 6.38, 1.43], "Si92": [3.17, 3.64, 9.93], "Si104": [7.98, 3.27, 9.68], "As108": [7.19, 6.38, -0.86]}}, {"charge": "0", "unpaired_electrons": 1, "carriers": "on or beside the defect", "lowest_of_the_charges_tried_at_fermi_levels": "above 3.00 eV and below 3.54 eV", "formation_energy_in_r2scan_ev": 7.35, "bonds_of_the_added_As": "Si at 2.23, Hf at 2.62 Å", "atoms_with_most_spin": [{"atom": "As108", "spin": 0.66}], "unpaired_electrons_tried_in_either_method": [1], "starts": {"HSE06": 1, "r²SCAN": 13}, "largest_force_ev_per_angstrom": 0.026, "relaxed_positions_of_atoms_that_moved_over_0.15_angstrom": {"Hf5": [9.4, 8.9, 1.2], "Hf8": [5.26, 6.53, 5.39], "Hf9": [5.39, 5.46, 8.93], "Hf17": [7.71, 4.6, 6.61], "O22": [1.05, 6.87, 9.81], "O28": [9.08, 8.28, 10.44], "O39": [7.39, 2.96, 0.15], "O42": [7.18, 4.13, 8.6], "O46": [8.18, 8.18, 7.83], "O59": [10.93, 6.96, 5.33], "O62": [5.71, 5.25, 6.97], "O66": [5.28, 7.42, 8.91], "O69": [5.58, 7.04, 1.99], "O71": [1.74, 7.0, 4.78], "O72": [10.41, 10.56, 0.89], "O73": [4.52, 5.22, 4.09], "O78": [9.12, 5.79, 6.98], "O81": [7.94, 7.52, 1.98], "Si91": [6.94, 6.3, 1.49], "Si104": [8.01, 3.3, 9.74], "As108": [7.56, 5.89, -0.62]}}, {"charge": "−1", "unpaired_electrons": 0, "lowest_of_the_charges_tried_at_fermi_levels": "above 3.54 eV", "formation_energy_in_r2scan_ev": 10.07, "correction_included_in_hse06_ev": 0.02, "bonds_of_the_added_As": "Si at 2.23, Si at 2.45, Hf at 2.57 Å", "unpaired_electrons_tried_in_either_method": [0], "starts": {"HSE06": 1, "r²SCAN": 8}, "largest_force_ev_per_angstrom": 0.025, "relaxed_positions_of_atoms_that_moved_over_0.15_angstrom": {"Hf5": [9.43, 8.87, 1.19], "Hf8": [5.27, 6.51, 5.37], "Hf9": [5.43, 5.43, 8.93], "Hf14": [5.57, 2.28, 0.58], "Hf16": [9.07, 7.37, 5.82], "Hf17": [7.68, 4.58, 6.6], "O22": [1.04, 6.88, 9.79], "O28": [9.18, 8.29, 10.43], "O39": [7.4, 2.74, 0.19], "O42": [7.09, 4.02, 8.48], "O59": [10.92, 6.93, 5.35], "O62": [5.68, 5.25, 6.94], "O63": [3.19, 5.33, 9.8], "O66": [5.26, 7.4, 8.9], "O69": [5.61, 7.02, 1.88], "O71": [1.71, 7.01, 4.78], "O72": [10.43, 10.54, 0.9], "O73": [4.53, 5.2, 4.06], "O78": [9.09, 5.77, 6.99], "O81": [7.97, 7.48, 1.92], "O83": [10.64, 7.73, 2.23], "Si91": [6.98, 6.25, 1.38], "Si104": [7.95, 3.48, 9.82], "As108": [7.61, 5.73, -0.69]}}]}